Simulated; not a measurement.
{"formula": "Cu2AuAsSe4", "space_group": "I-42m", "property": "electric field gradients and quadrupole couplings", "method": {"name": "r²SCAN", "program": "dft", "known_error": "These runs use's own PAW data, which differ from the ground state's."}, "notes": ["The gradients are for atoms at rest. Vzz is the tensor's principal value of largest size. A coupling is the size of eQVzz/h, for the isotope's tabulated quadrupole moment Q (Stone, IAEA, INDC(NDS)-0833, 2021).", "Spin–orbit coupling is left out, which can move the gradients at and beside Au. In our tests it moved some heavy elements' by next to nothing, and Bi's in Bi₂Se₃ by over half.", "The remaining notes are on the crystal's structure and ground state.", "r²SCAN puts Cu's and Ag's filled d levels too high, so such a compound's gap is typically 0.6 to 1.1 eV too narrow, and can close."], "caution": "Some of these results are doubtful; see the notes after them.", "structure": {"cell": {"a": 5.747, "c": 10.959}, "sites": [["Cu", "4d", 0, 0.5, 0.25], ["Au", "2a", 0, 0, 0], ["As", "2b", 0, 0, 0.5], ["Se", "8i", 0.2389, 0.2389, 0.3653]], "relaxed_in": "r²SCAN", "starting_structure": "a calculated one from the Alexandria database"}, "values": {"sites": {"Cu": {"Vzz_1e21_V_per_m2": -1.57, "asymmetry": 0.0, "isotope": "63Cu", "quadrupole_coupling_size_MHz": 8.35, "highest_NQR_line_MHz": 4.17}, "Au": {"Vzz_1e21_V_per_m2": 8.12, "asymmetry": 0.0, "Vzz_axis": "along c", "isotope": "197Au", "quadrupole_coupling_size_MHz": 107, "highest_NQR_line_MHz": 53.7}, "As": {"Vzz_1e21_V_per_m2": 0.37, "asymmetry": 0.0, "isotope": "75As", "quadrupole_coupling_size_MHz": 2.76, "highest_NQR_line_MHz": 1.38}, "Se": {"Vzz_1e21_V_per_m2": 38.4, "asymmetry": 0.21}}}, "ground_state": {"method": "r²SCAN", "program": "dft", "energy_above_hull_meV_per_atom": 67, "magnetic_order": "none"}, "notes_on_the_results": {"notes": ["By Löwdin's projections in the DFT code, Au's d orbitals hold 9.76 electrons, and dxy + dx²−y² − (dxz + dyz)/2 − dz² is +0.03, with z along the axis of Vzz. These counts move charge from anions to cations, so they compare only between sites with like neighbours, and to about 0.03 electron. A positive imbalance makes Vzz more positive, but uneven p orbitals, which aren't counted, often outweigh it.", "The gradient at Au is less sure than the known error says. Those of linear gold(I) were 11 to 38% too small, and those of square-planar gold(III) up to 1.9 mm/s off, most of all where the measured one is near zero.", "At Cu, As and Se, a coarser mesh of k-points may change the gradient by up to a quarter, or by 0.04 × 10²¹ V/m² where it is small."]}, "run_times": {"this_property": ["r²SCAN single point with electric field gradients (8 atoms, 2,304 k-points): 91 s on 4 vCPUs (Intel Xeon).", "r²SCAN single point with electric field gradients on a coarser k-mesh as a check (8 atoms, 1,024 k-points): 88 s on 4 vCPUs (Intel Xeon).", "r²SCAN single point (8 atoms, 600 k-points): 47 s on 4 vCPUs (AMD EPYC).", "Together these used 15 vCPU-minutes."]}}